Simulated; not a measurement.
{"formula": "Ba3P2S8", "space_group": "P-3m1", "property": "quasiparticle band gap", "method": {"name": "G₀W₀ from r²SCAN, without phonons or spin–orbit coupling, but for the values that name the coupling", "program": "dft", "known_error": "In our tests on 44 semiconductors without heavy atoms, none an oxide, G₀W₀ from r²SCAN missed the measured band gap by 0.15 eV on average, and was more often too wide."}, "notes": ["For the gap with spin–orbit coupling, each band edge is moved as the coupling moves it in r²SCAN.", "Excitons absorb light below this gap: by some tens of meV in a covalent semiconductor, by up to several tenths of an eV in an oxide, and by 1 to 4 eV where molecular ions or separate groups, such as NO₂⁻ or VO₄³⁻, hold them.", "The DFT code gives the quasiparticle levels, and our own scripts extrapolate them in plane waves and k-points and interpolate them onto a denser mesh of k-points."], "structure": {"cell": {"a": 6.623, "c": 8.668}, "sites": [["Ba", "1a", 0, 0, 0], ["Ba", "2d", "1/3", "2/3", 0.3688], ["P", "2d", "1/3", "2/3", 0.7828], ["S", "2d", "1/3", "2/3", 0.0149], ["S", "6i", 0.1689, 0.8311, 0.692]], "relaxed_in": "r²SCAN+rVV10", "starting_structure": "a calculated one from the Materials Project"}, "values": {"band_gap_eV": 3.73, "gap_type": "direct, or nearly so", "valence_top_at": "A", "conduction_bottom_at": "A", "least_direct_gap_eV": 3.73, "numerical_error_eV": 0.06, "quasiparticle_weight_at_valence_top": 0.78, "quasiparticle_weight_at_conduction_bottom": 0.81, "gap_between_the_same_states_in_r²SCAN_eV": 2.32, "gap_between_the_same_states_with_bare_exchange_eV": 9.3, "band_gap_with_spin_orbit_eV": 3.73, "least_direct_gap_with_spin_orbit_eV": 3.73}, "ground_state": {"method": "r²SCAN+rVV10", "program": "dft", "energy_above_hull_meV_per_atom": 0, "band_gap_eV": 2.28, "magnetic_order": "none"}, "notes_on_the_results": {"notes": ["G₀W₀ starts from r²SCAN without rVV10, whose gap on this structure is 2.32 eV.", "Other k-points, in another valley or along a flat band, lie so near an edge in energy that whether the gap is direct is too close to tell. Taken at face value, the valence band is about as high at Γ as at A.", "On 18 k-points, with the screening and the empty bands cut off at 100 eV, G₀W₀'s gap is an unconverged 3.58 eV. Extrapolating the mesh, from 9 and 18 points, changes that by +0.02 eV. Extrapolating the basis, by runs with harder PAW files and cutoffs of up to 260 eV on a coarser mesh, and by a remainder that is fitted to higher cutoffs in small cells, changes it by +0.13 eV. The numerical error is about ±0.06 eV, mostly from the basis.", "Spin–orbit coupling changes r²SCAN's gap by under 0.02 eV."]}, "run_times": {"this_property": ["G₀W₀@r²SCAN quasiparticle energies with their ground state, 5 runs (13 atoms): from 13 s (4 k-points, 792 bands, 100 eV screening cutoff) to 52 s (4 k-points, 1,629 bands, 165 eV screening cutoff) on 4 vCPUs (AMD EPYC), summing to 2.5 min.", "G₀W₀@r²SCAN quasiparticle energies with their ground state (13 atoms, 4 k-points, 3,179 bands, 260 eV screening cutoff): 47 s on 16 vCPUs (AMD EPYC).", "r²SCAN+rVV10 single point with band energies (13 atoms, 36 k-points, bands at 5 k-points): 6 s on 4 vCPUs (AMD EPYC).", "r²SCAN single point, 2 runs (13 atoms): 6 s (36 k-points) and 9 s (144 k-points) on 4 vCPUs (AMD EPYC).", "r²SCAN single point with band energies, 2 runs (13 atoms, 36 k-points): 7 s (bands at 12 k-points) and 13 s (bands at 46 k-points) on 4 vCPUs (AMD EPYC).", "r²SCAN+SOC single point with band energies (13 atoms, 36 k-points, with a search for the band edges over many further k-points): 13 s on 16 vCPUs (AMD EPYC).", "Together these used 29 vCPU-minutes."]}}